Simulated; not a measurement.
{"formula": "TlPbBiCl6", "space_group": "P-31c", "property": "relaxed structure and formation energy", "method": {"name": "r²SCAN+rVV10", "program": "dft"}, "notes": ["A learned potential took the relaxation's first steps, and DFT finished it. No distortion of lower symmetry was looked for, except any that an order of spins or orbitals brings, so the crystal may be unstable against one.", "The values with spin–orbit coupling rest on a further run, with no atom moved. All the others leave it out. In our tests on four compounds of Pb, formation energies lay 0.12 eV per atom below measured enthalpies on average without the coupling, and 0.03 below with it.", "The hull is built from a list of measured and predicted phases of these elements, in the same method. Most of those were relaxed by a learned potential and then loosely by DFT, which in a few left the potential's cell as it was.", "Without spin–orbit coupling, which lowers free atoms of Tl, Pb, Bi and Po, the cohesive energy is too high.", "The formation energy is relative to hcp Tl, fcc Pb, rhombohedral Bi and Cl₂ molecules.", "Our list of phases has no other structure of this formula, so none was compared.", "Without spin–orbit coupling, the gap in r²SCAN+rVV10 of a compound of Pb, Bi or Po can be far wider than the real one, as it is in PbTe and Bi₂Te₃.", "With spin–orbit coupling a gap in r²SCAN+rVV10 is usually too narrow, so it needn't be nearer the real one than the gap without."], "values": {"formation_energy_eV_per_atom": -1.269, "energy_above_hull_meV_per_atom": 60, "cohesive_energy_eV_per_atom": 3.03, "band_gap_eV": 3.21, "gap_is_direct": true, "least_direct_gap_eV": 3.21, "density_g_per_cm3": 4.62, "volume_Å3_per_atom": 33.27, "magnetic_order": "none", "formation_energy_with_spin_orbit_eV_per_atom": -1.163, "band_gap_with_spin_orbit_eV": 2.37, "least_direct_gap_with_spin_orbit_eV": 2.37, "dimensions_of_bonding": 3, "is_polar": false, "nearest_neighbours_Å": {"Bi–Cl": 2.72, "Pb–Cl": 2.89, "Tl–Cl": 3.16}, "neighbours": {"Tl": "6 Cl at 3.16 Å [TlCl₆ octahedron, angles 85 to 95°]", "Pb": "6 Cl at 2.89 Å [PbCl₆ octahedron, angles 79 to 95°]", "Bi": "6 Cl at 2.72 Å [BiCl₆ octahedron, angles 85 to 95°]", "Cl": "1 Bi at 2.72 Å, 1 Pb at 2.89 Å and 1 Tl at 3.16 Å"}, "lowest_mixture_of_other_formulas": [{"formula": "Tl2BiCl5", "space_group": "Pnma", "share_of_atoms": 0.444, "formation_energy_eV_per_atom": -1.276, "structure_is_from": "Alexandria"}, {"formula": "PbCl2", "space_group": "Pnma", "share_of_atoms": 0.333, "formation_energy_eV_per_atom": -1.464, "structure_is_from": "the Materials Project"}, {"formula": "BiCl3", "space_group": "Cmc2_1", "share_of_atoms": 0.222, "formation_energy_eV_per_atom": -1.23, "structure_is_from": "our own calculations"}], "energy_above_that_mixture_meV_per_atom": 60}, "structure": {"cell": {"a": 7.323, "c": 12.894}, "sites": [["Tl", "2b", 0, 0, 0], ["Pb", "2c", "1/3", "2/3", 0.25], ["Bi", "2d", "2/3", "1/3", 0.25], ["Cl", "12i", 0.018, 0.3763, 0.6281]], "relaxed_in": "r²SCAN+rVV10", "before_relaxation": {"source": "a calculated one from the Alexandria database", "space_group": "P-31c", "cell": {"a": 7.39, "c": 13.676}, "sites": [["Tl", "2b", 0, 0, 0], ["Pb", "2c", "1/3", "2/3", 0.25], ["Bi", "2d", "2/3", "1/3", 0.25], ["Cl", "12i", 0.0192, 0.374, 0.6345]]}}, "notes_on_the_results": {"notes": ["Through its 6 Cl, Tl shares corners with 6 Pb and 6 Bi. Through its 6 Cl, Pb shares edges with 3 Bi, and corners with 6 Tl. Through its 6 Cl, Bi shares edges with 3 Pb, and corners with 6 Tl.", "No moments survive from a start with parallel spins.", "The band gap is direct, at Γ."], "on_the_method": {"known_error": "On compounds with a large volume per atom in our tests, it missed measured formation enthalpies by 0.06 eV per atom and volumes by 1.7% on average. Its competing phases and elements may have used any of our builds. Put on one zero, their energies agreed within 0.13 meV per atom in nine of ten, but about one magnetic run in fifty ended in another state."}}, "run_times": {"relaxation_and_ground_state": ["The learned potential PET-MAD, first guess at the structure, which DFT may not use (18 atoms): 13 s on 4 vCPUs (AMD EPYC).", "r²SCAN+rVV10 single point (18 atoms, 32 k-points, spin-polarised): 12 s on 16 vCPUs (Intel Xeon).", "r²SCAN+rVV10 single point (18 atoms, 12 k-points): 6 s on 4 vCPUs (AMD EPYC).", "r²SCAN+rVV10 relaxation, 3 runs (18 atoms): from 8 s (75 k-points, 2 steps) to 14 s (32 k-points, 7 steps) on 16 vCPUs (Intel Xeon), summing to 31 s.", "r²SCAN+rVV10 single point with band energies (18 atoms, 32 k-points, bands at 24 k-points): 14 s on 16 vCPUs (Intel Xeon).", "r²SCAN+rVV10 single point with band energies (18 atoms, 32 k-points, bands at 3 k-points): 11 s on 4 vCPUs (AMD EPYC).", "r²SCAN+rVV10+SOC single point with band energies, 2 runs (18 atoms, 12 k-points): 17 s (bands at 8 k-points) and 21 s (with a search for the band edges over many further k-points) on 16 vCPUs (Intel Xeon).", "Together these used 27 vCPU-minutes."]}}